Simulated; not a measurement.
{"formula": "TiCo4Ga5", "space_group": "P4/mmm", "property": "altermagnetism and spin splitting", "method": {"name": "r²SCAN", "program": "dft", "known_error": "Its classing of a given order agreed with a second analysis for all 137 antiferromagnets in our tests, so it is as sure as the calculated order and structure."}, "notes": ["The remaining notes are on the crystal's structure and ground state.", "r²SCAN puts the magnetic metals Cr, Fe and Co too low in energy beside many of their compounds, so one that has been made can seem unstable, most of all where that element is among its competing phases.", "r²SCAN can give a metal moments that are too large, or that the real one lacks, and can choose the wrong order."], "caution": "The crystal's structure or ground state is in some doubt; see the notes after the results.", "structure": {"cell": {"a": 2.849, "c": 15.3}, "sites": [["Ti", "1a", 0, 0, 0], ["Co", "2g", 0, 0, 0.2188], ["Co", "2g", 0, 0, 0.4065], ["Ga", "1d", 0.5, 0.5, 0.5], ["Ga", "2h", 0.5, 0.5, 0.1243], ["Ga", "2h", 0.5, 0.5, 0.3122]], "relaxed_in": "r²SCAN", "starting_structure": "a calculated one from the Alexandria database"}, "values": {"is_altermagnet": false, "largest_spin_moment_within_a_sphere_μB": 0.84}, "ground_state": {"method": "r²SCAN", "program": "dft", "energy_above_hull_meV_per_atom": 80, "magnetic_order": "antiferromagnetic"}, "notes_on_the_results": {"notes": ["In the calculated order, spins are opposed in half of the Co1–Co1 pairs at 2.85 Å and in 2/5 of the Co2–Co2 pairs at 2.85 Å. An element's sites are numbered as they come in the structure. The real crystal's pattern can be another.", "It isn't an altermagnet, since a translation takes one spin's atoms to the other's, which makes the two spins' bands the same at every k-point. None of the orders that were searched is one.", "The remaining notes are on the crystal's structure and ground state.", "In its magnetic order, a distortion strains the crystal by up to 1.2%, which is averaged out in the structure that is given."]}}